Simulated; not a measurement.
{"formula": "Ce2Pt2In", "space_group": "P4/mbm", "property": "surface energy and work function", "of": {"face": "(2 0 1)", "termination": "Pt, with Ce at 0.30 Å beneath it as cut"}, "method": {"name": "r²SCAN on a slab", "program": "dft", "known_error": "In our r²SCAN tests on four faces of Fe and Ni, work functions were 0.25 to 1.0 eV too low, and Fe's mean surface energy matched measurement; other magnets' are untested."}, "notes": ["The slab was started in the crystal's magnetic order, and no other was tried at the face.", "Its f electrons can settle in other orbitals than the crystal's, which isn't checked directly. In our tests that moved a metal's surface energy by about 0.1 J/m², and made an oxide's far too high.", "The surface stress is rough: in our test on one face of a metal, it went from 0.8 to 1.9 N/m with the mesh and the thickness.", "The moments are sizes, for each element's outermost atoms, however deep those lie. Each is within a sphere whose radius is about 0.4 of its atom's shortest bond, so a change in that bond at the face changes the value by that alone.", "The cut breaks 14.0 Ce–Pt (2.90 to 3.08 Å), 9.3 Ce–In (3.47 to 3.49 Å), 7.0 Ce–Ce (3.82 to 3.84 Å) and 4.7 Pt–In (3.05 to 3.10 Å) bonds per nm², for the two new faces together.", "The slab is bare and stoichiometric. A learned potential (PET-OMat) chose its cut and starting positions, from which r²SCAN relaxed it. A reconstruction may have been missed, and no other thickness was tried.", "The values leave out spin–orbit coupling.", "The remaining notes are on the crystal's structure and ground state.", "r²SCAN leaves the 4f electron of trivalent Ce at the Fermi level, which can make an insulator a metal. A partly filled 4f shell has several states in r²SCAN, and a calculation can end in one that is up to 0.1 eV per atom above the lowest.", "r²SCAN can give a metal moments that are too large, or that the real one lacks, and can choose the wrong order."], "caution": "The crystal's structure or ground state is in some doubt; see the notes after the results.", "values": {"surface_energy_J_per_m2": 0.97, "work_function_eV": 3.12, "tensile_surface_stress_averaged_over_directions_N_per_m": 0.9, "outer_atoms_move_out_from_slab_middle_A": {"Pt": -0.31}, "moment_within_spheres_of_topmost_atoms_μB": {"Ce": 0.99}, "their_moment_within_spheres_in_the_crystal_μB": {"Ce": 0.8}}, "structure": {"cell": {"a": 7.853, "c": 3.818}, "sites": [["Ce", "4g", 0.1729, 0.6729, 0], ["Pt", "4h", 0.3689, 0.8689, 0.5], ["In", "2b", 0, 0, 0.5]], "relaxed_in": "r²SCAN", "starting_structure": "a calculated one from the Materials Project", "slab": {"atoms": 80, "thickness_A": 10.9, "surface_cell": {"a": 13.48, "b": 13.48, "gamma": 71.3}}}, "ground_state": {"method": "r²SCAN", "program": "dft", "energy_above_hull_meV_per_atom": 2, "magnetic_order": "antiferromagnetic"}, "notes_on_the_results": {"notes": ["Another cut of this face gives 1.18 J/m².", "The remaining notes are on the crystal's structure and ground state.", "In its magnetic order, a distortion shifts atoms by up to 0.02 Å, which is averaged out in the structure that is given."]}, "run_times": {"this_property": ["The learned potential PET-OMat, first guess at the structure, which DFT may not use (20 atoms): 15 s on 4 vCPUs (Intel Xeon).", "The learned potential PET-OMat, screening and relaxations of candidate slabs, 3 runs (at most 96 atoms): from 68 s (1 face) to 3.9 min (8 faces) on 16 vCPUs (AMD EPYC), summing to 6.3 min.", "r²SCAN relaxation in a fixed cell (80 atoms, 9 k-points, spin-polarised, cell with vacuum, 6 steps): 21 min on 16 vCPUs (AMD EPYC).", "r²SCAN relaxation in a fixed cell (80 atoms, 9 k-points, spin-polarised, cell with vacuum, 7 steps): 33 min on 32 vCPUs (AMD EPYC).", "r²SCAN single point (80 atoms, 25 k-points, spin-polarised, cell with vacuum): 39 min on 16 vCPUs (AMD EPYC).", "r²SCAN single point, 2 runs (spin-polarised): 12 min (20 atoms, 600 k-points) and 49 min (80 atoms, 25 k-points, cell with vacuum) on 32 vCPUs (AMD EPYC).", "r²SCAN relaxation in a fixed cell, with its SCF unconverged, 6 runs (40 atoms, spin-polarised, cell with vacuum): from 57 min to 91 min (both of those: 20 k-points) on 16 vCPUs (AMD EPYC), summing to 7.3 h.", "r²SCAN relaxation in a fixed cell, with its SCF unconverged, 2 runs (80 atoms, 15 k-points, spin-polarised, cell with vacuum): 28 to 44 min each on 32 vCPUs (AMD EPYC).", "r²SCAN relaxation in a fixed cell, unfinished (40 atoms, 25 k-points, spin-polarised, cell with vacuum): 5.0 h on 32 vCPUs (AMD EPYC).", "r²SCAN relaxation in a fixed cell, unfinished (40 atoms, 20 k-points, spin-polarised, cell with vacuum): 7.5 h on 16 vCPUs (AMD EPYC).", "r²SCAN relaxation in a fixed cell, out of memory, 4 runs (spin-polarised, cell with vacuum): from 2 s (40 atoms, 20 k-points) to 9 s (80 atoms, 15 k-points) on 32 vCPUs (AMD EPYC), summing to 16 s.", "Together these used 503 vCPU-hours.", "These runs were for 7 cuts of its faces together."]}}